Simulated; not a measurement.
{"formula": "AgInS2", "space_group": "R-3m", "property": "surface energy and band edges", "of": {"face": "(1 0 -1 4)", "termination": "AgInS2, with AgInS2 at 2.71 Å beneath it as cut"}, "method": {"name": "r²SCAN on a slab, with HSE06 for the band edges that are marked so", "program": "dft", "known_error": "In our tests on ten faces, ionisation energies were on average 0.4 eV off in HSE06 and 0.8 in r²SCAN, and up to 1.1 and 1.7 too low (MgO), and seven faces' affinities 0.3 and 0.4 eV off on average, and up to 0.9 and 1.2; the surface energy is untested."}, "notes": ["The cut breaks 6.8 Ag–S (2.78 Å) and 6.8 In–S (2.65 Å) bonds per nm², for the two new faces together.", "The slab is bare and stoichiometric. A learned potential (PET-OMat) chose its cut and starting positions, from which r²SCAN relaxed it, with its middle held. A reconstruction may have been missed.", "The remaining notes are on the crystal's structure and ground state.", "The measured crystal that matches it was made under high pressure, and may be only metastable at normal pressure.", "A real form can lie above another if it is made at high pressure or temperature. DFT can also misrank two forms, as r²SCAN puts rutile above anatase, and hcp Co above bcc.", "r²SCAN puts Cu's and Ag's filled d levels too high, so such a compound's gap is typically 0.6 to 1.1 eV too narrow, and can close."], "values": {"surface_energy_J_per_m2": 0.4, "ionisation_energy_eV": 5.21, "electron_affinity_eV": 4.8, "ionisation_energy_hse06_eV": 5.57, "electron_affinity_hse06_eV": 4.66, "gap_at_face_eV": 0.4, "tensile_surface_stress_averaged_over_directions_N_per_m": 1.4, "outer_atoms_move_out_from_slab_middle_A": {"S": {"least": 0.01, "greatest": 0.27}, "Ag": -0.16, "In": -0.14}}, "structure": {"cell": {"a": 3.787, "c": 19.266}, "sites": [["Ag", "3a", 0, 0, 0], ["In", "3b", 0, 0, 0.5], ["S", "6c", 0, 0, 0.2442]], "relaxed_in": "r²SCAN", "starting_structure": "a calculated one from the Materials Project", "slab": {"atoms": 32, "thickness_A": 21.7, "surface_cell": {"a": 3.79, "b": 7.77, "gamma": 90.0}}}, "ground_state": {"method": "r²SCAN", "program": "dft", "energy_above_hull_meV_per_atom": 44, "magnetic_order": "none"}, "notes_on_the_results": {"notes": ["The remaining notes are on the crystal's structure and ground state.", "The crystal lies 44 meV per atom above another structure of this formula, a measured one (COD 1509402) in space group I-42d."]}, "run_times": {"this_property": ["The learned potential PET-OMat, first guess at the structure, which DFT may not use (4 atoms): 12 s on 4 vCPUs (AMD EPYC).", "The learned potential PET-OMat, screening and relaxations of candidate slabs, 3 runs (at most 128 atoms): from 82 s (1 face) to 4.8 min (13 faces) on 16 vCPUs (AMD EPYC), summing to 7.8 min.", "r²SCAN relaxation in a fixed cell, 6 runs (cell with vacuum): from 20 s (32 atoms, 18 k-points, 5 steps) to 79 s (40 atoms, 12 k-points, 13 steps) on 16 vCPUs, summing to 4.5 min.", "r²SCAN single point, 10 runs: from 14 s (40 atoms, 9 k-points, cell with vacuum) to 2.3 min (56 atoms, 75 k-points, cell with vacuum) on 16 vCPUs (AMD EPYC), summing to 6.4 min.", "r²SCAN single point, 6 runs: from 9 s (4 atoms, 416 k-points) to 19 s (8 atoms, 264 k-points) on 4 vCPUs (AMD EPYC), summing to 86 s.", "r²SCAN single point with band energies, 3 runs (cell with vacuum): from 36 s (32 atoms, 32 k-points, bands at 26 k-points) to 68 s (56 atoms, 20 k-points, bands at 20 k-points) on 16 vCPUs (AMD EPYC), summing to 2.4 min.", "r²SCAN single point with band energies, 2 runs (4 atoms, bands at 1 k-point): 5 s (196 k-points) and 5 s (256 k-points) on 4 vCPUs (AMD EPYC).", "HSE06 single point with band energies (4 atoms, 196 k-points, bands at 2 k-points): 13 s on 16 vCPUs (AMD EPYC).", "HSE06 single point, 4 runs: from 14 s (4 atoms, 196 k-points) to 24 min (40 atoms, 9 k-points, cell with vacuum) on 16 vCPUs (AMD EPYC), summing to 39 min.", "Together these used 16 vCPU-hours.", "These runs were for 4 cuts of its faces together."]}}